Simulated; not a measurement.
{"property": "adsorption energy", "adsorbate": "HfCl4", "adsorbate_name": "hafnium tetrachloride", "adsorbate_formula": "Cl4Hf", "surface": "bare anatase TiO₂(001)", "series": ["Adsorption of the compounds MCl4 on bare anatase TiO₂(001), changing the central atom M", "Adsorption of HfCl4 on bare TiO₂ and SrTiO₃, changing the form and face", "Adsorption of HfCl4 on anatase TiO₂(001), changing how the surface is ended"], "definition": "The energy of the slab with one adsorbate, less those of the relaxed clean slab and the free adsorbate, so that a negative one means binding. It has no zero-point, thermal or spin–orbit term.", "method": "Plane-wave PAW DFT, with a dipole correction and Gaussian smearing of 0.01 eV, extrapolated to none. r²SCAN+rVV10 relaxed the slabs at a cutoff of 570 eV with a shifted 2×2 mesh. rev-vdW-DF2, RPBE-D3, HSE06-D3 and ωB97M-V are self-consistent single points on those structures, at 510 eV (570 for ωB97M-V). D3 is the dftd3 library's, with zero damping for RPBE and Becke–Johnson damping for HSE06. The free adsorbate is in a box, at Γ. The DFT code's cutoffs are the middle of a smooth edge, and its single points have its search for lower electronic states. The slab's runs have no spin, and that with the adsorbate was tested for a magnetic state.", "slab": "The slab was cut from the bulk crystal, with 4 trilayers, of which the lowest 2 are held. Its back is bare and relaxed. Its cell has 72 O and 36 Ti, and one adsorbate on one side, which is 0.78 per nm².", "search": "The learned potential PET-MAD with D3 and another learned potential proposed poses from 208 starts and 48 further moves. DFT took a few steps in 10 trials, and went on to relax 3. The search was for the whole molecule, and didn't look for its reactions, whose products may lie much lower. Starts were put in contact, so a barrier may lie between the gas and a structure here.", "known_errors": "Against 25 measured energies of small molecules on bare MgO, TiO₂ and ZnO, r²SCAN+rVV10 passed our check. It missed them by 0.12 eV on average (20% of their mean), always binding too strongly, and changes between like cases by 0.08 eV (23%). The other methods' errors in the energies were 9% in rev-vdW-DF2, 17% in RPBE-D3, 24% in HSE06-D3 and 19% in ωB97M-V. None of those adsorbates had Cl or Hf, so this case counts as unchecked. In 76 adsorptions of molecules on silicon and, less often, its oxide and nitride, mostly weak ones, the mean differences from our values corrected to CCSD(T) were 8% (0.05 eV) for r²SCAN+rVV10, 10% for rev-vdW-DF2, 12% for ωB97M-V, 15% for RPBE-D3 and 17% for HSE06-D3. In 70 random cases, two searches that were at least as thorough as this one differed by over 0.05 eV in five (by up to 1.2 eV, or about 50%), and in a sixth only one of them found a minimum with the molecule whole. So a lower structure is missed in a few per cent or more. In 25 cases, 1.3 to 2 times the area moved the energy by 0.02 eV on average (1%), and 0.19 at most. In 27 cases on nine crystalline faces, a slab half as thick again moved it by 0.01 eV on average (1%) and 0.08 at most, but on rutile TiO₂(110) the thickness moved it by up to 0.3 eV (12%).", "notes": ["This slab is the plain cut, which leaves out any reconstruction of the real clean face. An adsorbate can open its strained Ti–O–Ti bridges.", "The energies here count from a higher, metastable form."], "adsorption_energy_eV": {"r²SCAN+rVV10": -4.1, "rev-vdW-DF2": -3.45, "RPBE-D3": -2.9, "HSE06-D3": -4.45, "ωB97M-V": -4.12}, "agreement": "The 5 functionals agree on the sign. They span 1.55 eV, or 38% of r²SCAN+rVV10's value.", "in_r²SCAN+rVV10": {"geometry": {"about": "A bond here is a distance within 0.4 Å of the sum of two covalent radii, or 0.3 Å with H.", "binding": "Its Hf is bonded to 2 O of the surface; 3 of its Cl are each bonded to 1 Ti of the surface. Within the slab 1 Ti–O bond opened.", "bonds_to_the_surface": {"adsorbate Hf (which had bonds to 4 Cl) to surface O (which had bonds to 2 Ti)": {"ang": [1.98, 2.07], "bond_index_ICOBI": [0.84, 0.67]}, "adsorbate Cl (which had bonds to 1 Hf) to surface Ti (which had bonds to 5 O)": {"ang": [2.34, 2.43, 2.55], "bond_index_ICOBI": [0.64, 0.5, 0.38]}}, "height_of_its_lowest_Hf_over_the_outermost_O_ang": 1.59, "its_most_changed_bonds_free_and_adsorbed_ang": {"Hf–Cl": [[2.3, 2.652], [2.3, 2.563], [2.3, 2.468], [2.3, 2.366]]}, "largest_move_in_the_slab_but_for_H_ang": {"O": 1.35}, "shortest_distance_to_its_periodic_images_ang": 7.24}, "parts_of_the_energy_eV": {"straining_the_slab": 2.63, "straining_the_adsorbate": 3.16, "joining_the_two_in_those_shapes": -9.89}, "rVV10's_term_within_the_whole_eV": -0.53, "bader_charges_e": {"net_on_the_adsorbate's_atoms": 0.04, "at_its_closest_bonds_before_and_after": {"adsorbate Hf (which had bonds to 4 Cl)": [2.39, 2.57], "surface O (which had bonds to 2 Ti)": [-1.1, -1.15], "adsorbate Cl (which had bonds to 1 Hf)": [-0.6, -0.62], "surface Ti (which had bonds to 5 O)": [2.29, 2.26]}}, "dipole_of_the_free_adsorbate_debye": 0.01, "shift_of_the_vacuum_level_on_adsorption_eV": 1.26, "vibrations": {"about": "Harmonic and unscaled. The slab is fixed but for atoms bonded to the adsorbate (unless 6.5 or more times as heavy as their partner), so some modes are partly the slab's. The zero-point change is with all of it fixed. The adsorbed list has only modes with over 12% of their kinetic energy on the adsorbate, so it may lack the Hf–O stretching against the surface, in which mostly the slab's lighter atom moves. Modes against the surface are rough, and those under 100 cm⁻¹ aren't listed.", "free_per_cm": [398, 396, 396, 383, 103, 103, 103, 103, 103], "adsorbed_per_cm": [375, 360, 351, 340, 327, 320, 256, 245, 234, 224, 210, 202, 175, 125, 116, 104], "change_of_zero_point_energy_on_adsorption_eV": 0.04}, "other_relaxed_structures": [{"binding": "Its Hf is bonded to 2 O of the surface; 2 of its Cl are each bonded to 1 Ti of the surface. Within the slab 2 Ti–O bonds opened.", "closest_bonds": ["adsorbate Hf (which had bonds to 4 Cl) to surface O (which had bonds to 2 Ti), 2.00 Å", "adsorbate Hf (which had bonds to 4 Cl) to surface O (which had bonds to 2 Ti), 2.00 Å"], "energy_from_the_same_zero_eV": -4.06}, {"binding": "Its Hf is bonded to 4 O of the surface; 4 of its Cl are each bonded to 1 Ti of the surface.", "closest_bonds": ["adsorbate Hf (which had bonds to 4 Cl) to surface O (which had bonds to 2 Ti), 2.01 Å", "adsorbate Hf (which had bonds to 4 Cl) to surface O (which had bonds to 2 Ti), 2.01 Å"], "energy_from_the_same_zero_eV": -3.98}], "structure": {"about": "In Å, from the slab's nearest atom, with z along the outward normal.", "cell_ang": [[11.325, 0.0, 0.0], [0.0, 11.325, 0.0], [0.0, 0.0, 29.0]], "adsorbate": ["Hf -1.55 -0.88 0.86", "Cl -2.88 1.16 1.24", "Cl -3.06 -2.93 1.18", "Cl 0.39 -2.69 0.93", "Cl -1.20 -0.83 3.20"], "nearest_atoms_of_the_slab": ["O 0.00 0.00 0.00", "O -2.83 -0.81 -0.77", "Ti 0.51 -3.44 -1.28", "Ti -3.26 -3.26 -1.22", "Ti -3.27 0.92 -1.27", "O -3.41 2.83 -0.93", "O -3.26 -4.95 -0.93", "O 0.50 -5.11 -0.81", "O -1.33 -2.99 -1.64", "O 2.32 -2.96 -1.66", "O -1.42 1.24 -1.82", "O -5.11 -2.92 -1.65", "Ti 0.44 1.16 -1.27", "O -5.15 0.79 -1.67"]}}, "orbital_levels_from_the_vacuum_eV": {"about": "A thin slab's edges differ from a thick crystal's, and may be those of either face. An empty level within 1.2 eV of the vacuum is left out.", "r²SCAN+rVV10": {"clean_slab_over_the_whole_zone": {"highest_filled": -6.82, "lowest_empty": -4.43}, "free_adsorbate": {"highest_filled": -8.66, "lowest_empty": -2.77}, "clean_slab_on_the_mesh": {"highest_filled": -6.86, "lowest_empty": -4.22}, "with_the_adsorbate_on_the_mesh": {"highest_filled": -7.86, "lowest_empty": -5.5, "shares_of_those_on_the_adsorbate": [0.89, 0.0]}}, "HSE06": {"clean_slab_over_the_whole_zone": {"highest_filled": -7.5, "lowest_empty": -3.97}, "free_adsorbate": {"highest_filled": -9.29, "lowest_empty": -2.47}, "clean_slab_on_the_mesh": {"highest_filled": -7.55, "lowest_empty": -3.75}, "with_the_adsorbate_on_the_mesh": {"highest_filled": -8.46, "lowest_empty": -5.09, "shares_of_those_on_the_adsorbate": [0.91, 0.0]}}}, "runs_below": "They are those on the slab with its adsorbate, and any that ran out of memory. The references' had like inputs, and are left out with their warnings. The first steps were stopped after six on purpose, which the DFT code can call a failure.", "run_times": ["relaxations with a learned potential, and not DFT (113 atoms): 38 s on one shared H100.", "search for poses with the learned potential PET-MAD-S 1.6.0 and D3 (113 atoms): 1,695 s on 16 vCPUs (AMD EPYC).", "r²SCAN+rVV10 first steps from several poses in the DFT code, 3 runs (113 atoms): 482 to 1,059 s each on 8 vCPUs (AMD EPYC).", "r²SCAN+rVV10 relaxation, 2 runs (113 atoms): 181 to 247 s each on 8 vCPUs (AMD EPYC).", "r²SCAN+rVV10 forces at displaced structures, for vibrations, in the DFT code (113 atoms): 5,715 s on 8 vCPUs (Intel Xeon).", "r²SCAN+rVV10 single point, 3 runs (113 atoms): 336 to 421 s each on 16 vCPUs (AMD EPYC).", "rev-vdW-DF2 and RPBE single points (113 atoms): 155 s on 8 vCPUs (AMD EPYC).", "HSE06 single point (113 atoms): 29 s on one H200.", "ωB97M-V single point (113 atoms): 84 s on one H200."]}